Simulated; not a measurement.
{"formula": "La4PdAl", "space_group": "P2_1/m", "property": "relaxed structure and formation energy", "method": {"name": "r²SCAN", "program": "dft", "known_error": "On alloys and other crystals with few anions or none in our tests, it missed measured formation enthalpies by 0.05 eV per atom and volumes by 1.5% on average. Its competing phases and elements may have used any of our builds. Put on one zero, their energies agreed within 0.13 meV per atom in nine of ten, but about one magnetic run in fifty ended in another state."}, "notes": ["A learned potential took the relaxation's first steps, and DFT finished it. No distortion of lower symmetry was looked for, except any that an order of spins or orbitals brings, so the crystal may be unstable against one.", "The hull is built from a list of measured and predicted phases of these elements, in the same method. Most of those were relaxed by a learned potential and then loosely by DFT, which in a few left the potential's cell as it was.", "In our tests the cohesive energies of 22 transition metals missed by 0.4 eV per atom on average, and a compound carries its elements' errors in proportion.", "The states at the Fermi level are averaged over about 0.1 eV.", "A label such as La1 counts that element's sites, in the structure's order.", "The formation energy is relative to double hcp La, fcc Pd (ferromagnetic in r²SCAN, unlike the real metal; the moments lower that metal by about 10 meV per Pd atom) and fcc Al.", "Our list of phases has no other structure of this formula, so none was compared."], "structure": {"cell": {"a": 5.441, "b": 7.356, "c": 8.929, "beta": 97.77}, "sites": [["La", "2e", 0.1765, 0.25, 0.05], ["La", "2e", 0.7816, 0.25, 0.6194], ["La", "4f", 0.3159, 0.522, 0.7249], ["Pd", "2e", 0.6745, 0.25, 0.9406], ["Al", "2e", 0.233, 0.25, 0.4154]], "relaxed_in": "r²SCAN", "before_relaxation": {"source": "a calculated one from the Alexandria database", "space_group": "P2_1/m", "cell": {"a": 5.508, "b": 7.241, "c": 8.969, "beta": 98.6}, "sites": [["La", "2e", 0.1644, 0.25, 0.0518], ["La", "2e", 0.7854, 0.25, 0.6211], ["La", "4f", 0.3195, 0.5233, 0.7229], ["Pd", "2e", 0.657, 0.25, 0.942], ["Al", "2e", 0.2307, 0.25, 0.4165]]}}, "values": {"formation_energy_eV_per_atom": -0.405, "energy_above_hull_meV_per_atom": 53, "cohesive_energy_eV_per_atom": 4.31, "band_gap_eV": 0.0, "states_at_fermi_level_per_eV_per_atom": 1.0, "unenhanced_sommerfeld_coefficient_mJ_per_K2_per_mol_of_atoms": 2.35, "density_g_per_cm3": 6.46, "volume_Å3_per_atom": 29.51, "magnetic_order": "none", "dimensions_of_bonding": 3, "is_polar": false, "nearest_neighbours_Å": {"La–Pd": 2.77, "La–Al": 3.24}, "neighbours": {"La1": "2 Pd at 2.77 and 3.00 Å, 1 Al at 3.24 Å and 6 La (2 at 3.60, 2 at 3.69 and 2 at 3.94 Å) [2 more Pd at 3.76 Å]", "La2": "1 Pd at 3.00 Å, 4 Al (1 at 3.25, 1 at 3.28 and 2 at 3.69 Å) and 6 La (2 at 3.46, 2 at 3.48 and 2 at 3.55 Å)", "La3": "2 Pd at 3.24 and 3.42 Å, 3 Al (1 at 3.35, 1 at 3.39 and 1 at 3.51 Å) and 8 La at 3.35 to 4.00 Å", "Pd": "7 La at 2.77 to 3.42 Å", "Al": "11 La at 3.24 to 3.69 Å"}, "lowest_mixture_of_other_formulas": [{"formula": "La7Pd3", "space_group": "P6_3mc", "share_of_atoms": 0.556, "formation_energy_eV_per_atom": -0.534, "structure_is_from": "the Materials Project"}, {"formula": "La3Al", "space_group": "P6_3/mmc", "share_of_atoms": 0.222, "formation_energy_eV_per_atom": -0.259, "structure_is_from": "the Materials Project"}, {"formula": "LaAl", "space_group": "Cmcm", "share_of_atoms": 0.222, "formation_energy_eV_per_atom": -0.466, "structure_is_from": "the Materials Project"}], "energy_above_that_mixture_meV_per_atom": 53}, "notes_on_the_results": {"notes": ["No lower state came from starting with parallel or opposed spins. The first, coarse run had moments, which died in the relaxation."]}, "run_times": {"relaxation_and_ground_state": ["The learned potential PET-MAD, first guess at the structure, which DFT may not use (12 atoms): 12 s on 4 vCPUs (AMD EPYC).", "r²SCAN single point, 2 runs (12 atoms): 24 s (90 k-points, light settings) and 47 s (30 k-points, spin-polarised) on 4 vCPUs (AMD EPYC).", "r²SCAN single point, 21 runs (12 atoms): from 16 s to 54 s (both of those: 90 k-points, spin-polarised, light settings) on 16 vCPUs (AMD EPYC), summing to 11 min.", "r²SCAN relaxation (12 atoms, 112 k-points, spin-polarised, 6 steps): 79 s on 16 vCPUs (AMD EPYC).", "r²SCAN single point with band energies (12 atoms, 126 k-points, bands at 200 k-points): 24 s on 16 vCPUs (AMD EPYC).", "Together these used 3.4 vCPU-hours."]}}